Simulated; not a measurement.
{"formula": "BaHg2ZnF8", "space_group": "P2/m", "property": "relaxed structure and formation energy", "method": {"name": "r²SCAN", "program": "our DFT code", "known_error": "On oxides and halides in our tests, it missed measured formation enthalpies by 0.07 eV per atom and volumes by 1% on average. Its competing phases and elements may have used any of our builds. Put on one zero, their energies agreed within 0.13 meV per atom in nine of ten, but about one magnetic run in fifty ended in another state."}, "notes": ["A learned potential took the relaxation's first steps, and DFT finished it. No distortion of lower symmetry was looked for, except any that an order of spins or orbitals brings, so the crystal may be unstable against one.", "The values with spin–orbit coupling rest on a further run, with no atom moved. All the others leave it out. In our tests on six compounds, our DFT code and VASP differed by 0.01 eV per atom on average in the coupling's effect on the formation energy.", "The hull is built from a list of measured and predicted phases of these elements, in the same method. Most of those were relaxed by a learned potential and then loosely by DFT, which in a few left the potential's cell as it was.", "A label such as F1 counts that element's sites, in the structure's order.", "The formation energy is relative to bcc Ba, solid Hg, hcp Zn and F₂ molecules.", "Our list of phases has no other structure of this formula, so none was compared.", "The gap of a halide in r²SCAN is typically 25 to 35% too narrow, by our tests."], "structure": {"cell": {"a": 4.572, "b": 7.529, "c": 5.379, "beta": 89.92}, "sites": [["Ba", "1a", 0, 0, 0], ["Hg", "2l", 0.5, 0.2701, 0.5], ["Zn", "1b", 0, 0.5, 0], ["F", "2m", 0.4775, 0, 0.7393], ["F", "2n", 0.3493, 0.5, 0.7671], ["F", "4o", 0.127, 0.2957, 0.2323]], "relaxed_in": "r²SCAN", "before_relaxation": {"source": "a calculated one from the Alexandria database", "space_group": "P2/m", "cell": {"a": 4.732, "b": 7.626, "c": 5.486, "beta": 90.82}, "sites": [["Ba", "1a", 0, 0, 0], ["Hg", "2l", 0.5, 0.2697, 0.5], ["Zn", "1b", 0, 0.5, 0], ["F", "2m", 0.4597, 0, 0.7385], ["F", "2n", 0.3343, 0.5, 0.7592], ["F", "4o", 0.1386, 0.2942, 0.2251]]}}, "values": {"formation_energy_eV_per_atom": -2.434, "energy_above_hull_meV_per_atom": 78, "cohesive_energy_eV_per_atom": 3.39, "band_gap_eV": 2.23, "gap_is_direct": false, "least_direct_gap_eV": 2.35, "density_g_per_cm3": 6.78, "volume_Å3_per_atom": 15.43, "magnetic_order": "none", "formation_energy_with_spin_orbit_eV_per_atom": -2.424, "band_gap_with_spin_orbit_eV": 2.17, "least_direct_gap_with_spin_orbit_eV": 2.28, "dimensions_of_bonding": 3, "is_polar": false, "nearest_neighbours_Å": {"Zn–F": 2.03, "Hg–F": 2.24, "Ba–F": 2.59}, "neighbours": {"Ba": "8 F (2 at 2.59, 4 at 2.62 and 2 at 2.77 Å)", "Hg": "6 F (2 at 2.24, 2 at 2.35 and 2 at 2.41 Å)", "Zn": "6 F (2 at 2.03 and 4 at 2.07 Å) [ZnF₆ octahedron, angles 81 to 99°]", "F1": "2 Hg at 2.41 Å and 2 Ba at 2.59 and 2.77 Å", "F2": "1 Zn at 2.03 Å and 2 Hg at 2.35 Å", "F3": "1 Zn at 2.07 Å, 1 Hg at 2.24 Å (Zn–F–Hg 132°) and 1 Ba at 2.62 Å"}, "shortest_distances_of_other_pairs_Å": {"Hg–Hg": 3.46, "Ba–Zn": 3.76, "Hg–Zn": 3.93}, "lowest_mixture_of_other_formulas": [{"formula": "HgF2", "space_group": "Fm-3m", "share_of_atoms": 0.482, "formation_energy_eV_per_atom": -1.614, "structure_is_from": "the Materials Project"}, {"formula": "Ba6Zn7F26", "space_group": "C2/m", "share_of_atoms": 0.464, "formation_energy_eV_per_atom": -3.351, "structure_is_from": "the Materials Project"}, {"formula": "Ba2HgF6", "space_group": "P-3", "share_of_atoms": 0.054, "formation_energy_eV_per_atom": -3.334, "structure_is_from": "our own calculations"}], "energy_above_that_mixture_meV_per_atom": 78}, "notes_on_the_results": {"notes": ["Through its 8 F, Ba shares edges with 2 Ba, 4 Hg and 2 Zn, and corners with 4 Hg. Through its 6 F, Hg shares edges with 2 Ba and 2 Hg, and corners with 2 Ba and 4 Zn. Through its 6 F, Zn shares edges with 2 Ba, and corners with 8 Hg.", "No moments survive from a start with parallel spins.", "The band gap is indirect, from the zone-boundary point k = (0, 0.5, 0) to Γ. The least direct gap lies at Γ. Here k is in the reciprocal axes of the conventional cell."]}, "run_times": {"relaxation_and_ground_state": ["The learned potential PET-MAD, first guess at the structure, which DFT may not use (12 atoms): 18 s on 4 vCPUs (AMD EPYC).", "Our DFT code, r²SCAN single point, 3 runs (12 atoms): from 9 s (36 k-points) to 22 s (192 k-points) on 4 vCPUs (Intel Xeon), summing to 48 s.", "Our DFT code, r²SCAN relaxation (12 atoms, 48 k-points, 6 steps): 18 s on 4 vCPUs (Intel Xeon).", "Our DFT code, r²SCAN single point with band energies (12 atoms, 48 k-points, bands at 124 k-points): 11 s on 16 vCPUs (Intel Xeon).", "Our DFT code, r²SCAN single point with band energies (12 atoms, 48 k-points, bands at 10 k-points): 13 s on 4 vCPUs (Intel Xeon).", "Our DFT code, r²SCAN+SOC single point with band energies (12 atoms, 36 k-points, bands at 12 k-points): 14 s on 16 vCPUs (Intel Xeon).", "Together these used 13 vCPU-minutes."]}}